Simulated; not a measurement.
{"formula": "ZnGa4As4S", "space_group": "R3m", "property": "vacancy", "of": {"defect": "S vacancy", "charge": 0}, "method": {"name": "r²SCAN supercell, relaxed in a fixed cell", "program": "dft", "known_error": "In 25 pure metals the vacancy's energy was 0.3 eV from the measured one on average and up to 1.1 eV off, and five vacancies other than O's in compounds with a gap were 0.2 to 1.1 eV too low; no alloy or metallic compound was checked, and of magnetic compounds only two oxides, whose O vacancies were 0.3 and 0.9 eV too high."}, "notes": ["It is in a supercell of 70 atoms that repeats every 10.5 Å.", "In the compound the chemical potential of S is at most its element's, and wherever it is lower, the vacancy costs less by as much.", "Only the neutral defect was calculated, though in a crystal with a gap a charged one may cost less."], "structure": {"cell": {"a": 3.977, "c": 48.6}, "sites": [["Zn", "3a", 0, 0, 0], ["Ga", "3a", 0, 0, 0.1994], ["Ga", "3a", 0, 0, 0.3978], ["Ga", "3a", 0, 0, 0.6003], ["Ga", "3a", 0, 0, 0.7985], ["As", "3a", 0, 0, 0.1486], ["As", "3a", 0, 0, 0.5496], ["As", "3a", 0, 0, 0.7477], ["As", "3a", 0, 0, 0.9505], ["S", "3a", 0, 0, 0.3501]], "relaxed_in": "r²SCAN", "starting_structure": "a calculated one, made by putting other elements into a structure from the Materials Project or the Crystallography Open Database and relaxing it with the learned potential PET-OMat"}, "values": {"formation_energy_with_its_atom_put_in_its_element_eV": 3.46, "the_same_with_no_atom_moved_eV": 4.21, "element_as": "orthorhombic S₈ (space group Fddd)", "change_of_net_moment_muB": 0.0}, "ground_state": {"method": "r²SCAN", "program": "dft", "energy_above_hull_meV_per_atom": 22, "magnetic_order": "none"}, "notes_on_the_results": {"notes": ["Relaxing moves the nearest atoms: 1 Ga by 0.61 Å inwards; 3 Zn by between 0.40 Å inwards and 0.53 Å outwards. The distances that shorten by 0.4 Å or more, to under 3.6 Å, are 1 Ga–Zn from 3.88 to 2.73 Å and 1 Zn–Zn from 3.98 to 3.57 Å.", "The crystal's gap in r²SCAN is 1.04 eV, and the vacancy leaves no level deep in it, and no free electrons or holes. Its filled levels lie in the valence band or near it, so any electrons that it frees lie that low, which doesn't rule out a deep donor.", "A learned potential (PET-OMat) gave DFT its first guess. It also pushed the atoms around this vacancy to look for other minima, and the lowest that it reached in that way led DFT to the form that counts. Such a search can miss a still lower one. Also relaxed: the same site from its first guess, 0.08 eV higher (its largest move is Ga's 0.74 Å).", "The remaining notes are on the crystal's structure and ground state.", "At its size, the gap in r²SCAN is typically 20 to 40% too narrow, by our tests, and can be under half the real one."]}, "run_times": {"this_property": ["The learned potential PET-OMat, relaxations of a supercell with a vacancy (69 atoms, 1 defect position): 46 s on 16 vCPUs (AMD EPYC).", "r²SCAN relaxation in a fixed cell, 4 runs (4 k-points): from 36 s (69 atoms, 5 steps) to 49 s (69 atoms, 8 steps) on 16 vCPUs (AMD EPYC), summing to 2.9 min.", "r²SCAN single point, 9 runs (69 atoms): from 25 s (4 k-points) to 60 s (12 k-points) on 16 vCPUs (AMD EPYC), summing to 7.0 min.", "r²SCAN single point, 2 runs (10 atoms): 10 s (28 k-points) and 20 s (84 k-points) on 4 vCPUs (AMD EPYC).", "Together these used 2.9 vCPU-hours.", "Its runs, timed or not, include those on the perfect crystal, but not any shared ones behind its element's energy."]}}